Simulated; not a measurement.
{"formula": "FeP2TeO8", "space_group": "P-1", "property": "band gap and magnetic moments under pressure", "method": {"name": "r²SCAN+U (U = 2.5 eV on Fe), from cells of slightly less and more volume with the shape and atoms relaxed, at 0 K", "program": "dft", "known_error": "In our tests of r²SCAN on nine mostly stiff crystals without moments, the gap's dE/d ln V was on average 1.0 eV from the measured one and its dE/dP 7 meV per GPa, though a soft crystal's error per GPa can be many times that, and those tests say nothing of a magnet's slopes."}, "notes": ["The slopes leave out spin–orbit coupling, which can change them.", "The remaining notes are on the crystal's structure and ground state.", "In our tests on oxides, the gap in r²SCAN with a U missed measured ones by 0.5 eV on average, and was about as often too wide as too narrow.", "r²SCAN+U can choose the wrong magnetic order, or give one to a crystal that really has none."], "structure": {"cell": {"a": 4.92, "b": 7.073, "c": 9.824, "alpha": 88.54, "beta": 82.3, "gamma": 88.83}, "sites": [["Fe", "2i", 0.071, 0.1864, 0.2717], ["P", "2i", 0.1076, 0.7499, 0.3956], ["P", "2i", 0.3629, 0.7203, 0.9121], ["Te", "2i", 0.4123, 0.2822, 0.8037], ["O", "2i", 0.1101, 0.75, 0.5478], ["O", "2i", 0.1813, 0.2902, 0.6373], ["O", "2i", 0.2154, 0.8824, 0.8491], ["O", "2i", 0.2416, 0.9245, 0.3177], ["O", "2i", 0.2622, 0.5363, 0.845], ["O", "2i", 0.2767, 0.6973, 0.0699], ["O", "2i", 0.3173, 0.5904, 0.3293], ["O", "2i", 0.3275, 0.2671, 0.1104]], "relaxed_in": "r²SCAN+U (U = 2.5 eV on Fe)", "starting_structure": "a calculated one from the Alexandria database"}, "values": {"gap_slope_with_pressure_meV_per_GPa": 278, "gap_slope_with_log_volume_eV": -3.99, "least_direct_gap_slope_with_log_volume_eV": -3.97, "log_moment_slope_with_log_volume": 0.01, "hydrostatic_bulk_modulus_GPa": 14.4}, "ground_state": {"method": "r²SCAN+U", "program": "dft", "energy_above_hull_meV_per_atom": 46, "band_gap_eV": 2.57, "band_gap_with_spin_orbit_eV": 2.5, "magnetic_order": "antiferromagnetic"}, "notes_on_the_results": {"notes": ["With 2% less and more volume (steps of 0.02 in ln V), and the shape and atoms relaxed, in the same magnetic order, the pressure changes by +0.31 and −0.26 GPa, which is a bulk modulus of 14.4 GPa. Each 1% of volume changes a by 0.30%, b by 0.59% and c by 0.11%, and the angles too.", "The r²SCAN+U gap changes by +80 meV when squeezed and by −80 meV when stretched, so dE/d ln V is −3.99 eV and dE/dP is 278.1 meV per GPa.", "The gap stays direct, so the least direct gap has nearly the same slope.", "The integral of the spin density's size, which is 0.33 μB per atom, changes by −0.01% when squeezed and by +0.01% when stretched, so d ln m/d ln V is 0.01."]}, "run_times": {"this_property": ["r²SCAN+U relaxation in a fixed cell, 11 runs (48 atoms, 75 k-points, spin-polarised): from 5.3 min (5 steps) to 24 min (11 steps) on 16 vCPUs (Intel Xeon), summing to 2.3 h.", "r²SCAN+U single point with band energies, 3 runs (48 atoms, 75 k-points, bands at 65 k-points, spin-polarised): 2.1 to 2.9 min each on 16 vCPUs (Intel Xeon), summing to 7.5 min.", "Together these used 39 vCPU-hours."]}}